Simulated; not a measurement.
{"formula": "LaIn", "space_group": "Cmcm", "property": "relaxed structure and formation energy", "method": {"name": "r²SCAN", "program": "dft", "known_error": "On alloys and other crystals with few anions or none in our tests, it missed measured formation enthalpies by 0.05 eV per atom and volumes by 1.5% on average. Its competing phases and elements may have used any of our builds. Put on one zero, their energies agreed within 0.13 meV per atom in nine of ten, but about one magnetic run in fifty ended in another state."}, "notes": ["A learned potential took the relaxation's first steps, and DFT finished it. No distortion of lower symmetry was looked for, except any that an order of spins or orbitals brings, so the crystal may be unstable against one.", "The hull is built from a list of measured and predicted phases of these elements, in the same method. Most of those were relaxed by a learned potential and then loosely by DFT, which in a few left the potential's cell as it was.", "The states at the Fermi level are averaged over about 0.1 eV.", "A label such as In1 counts that element's sites, in the structure's order.", "The formation energy is relative to double hcp La and tetragonal In."], "caution": "Some of these results are doubtful; see the notes after them.", "values": {"formation_energy_eV_per_atom": -0.634, "energy_above_hull_meV_per_atom": 26, "cohesive_energy_eV_per_atom": 3.8, "band_gap_eV": 0.0, "states_at_fermi_level_per_eV_per_atom": 0.42, "unenhanced_sommerfeld_coefficient_mJ_per_K2_per_mol_of_atoms": 0.99, "density_g_per_cm3": 6.99, "volume_Å3_per_atom": 30.12, "magnetic_order": "none", "dimensions_of_bonding": 3, "is_polar": false, "nearest_neighbours_Å": {"In–In": 3.06, "La–In": 3.31}, "neighbours": {"La": "8 In at 3.31 to 3.68 Å and 5 La (1 at 3.50, 2 at 3.60 and 2 at 4.10 Å)", "In1": "4 In at 3.06 Å and 8 La (4 at 3.59 and 4 at 3.68 Å) [icosahedron]", "In2": "2 In at 3.06 Å and 8 La (2 at 3.31, 2 at 3.32 and 4 at 3.52 Å)"}, "lowest_mixture_of_other_formulas": [{"formula": "La16In13", "space_group": "P-62m", "share_of_atoms": 0.707, "formation_energy_eV_per_atom": -0.595, "structure_is_by_analogy": true}, {"formula": "La3In5", "space_group": "Cmcm", "share_of_atoms": 0.293, "formation_energy_eV_per_atom": -0.686, "structure_is_by_analogy": true}], "energy_above_that_mixture_meV_per_atom": -12}, "structure": {"cell": {"a": 9.621, "b": 8.196, "c": 6.112}, "sites": [["La", "8g", 0.1817, 0.3335, 0.25], ["In", "4a", 0, 0, 0], ["In", "4c", 0, 0.6768, 0.25]], "relaxed_in": "r²SCAN", "before_relaxation": {"source": "a calculated one from the Alexandria database", "space_group": "Cmcm", "cell": {"a": 9.652, "b": 8.206, "c": 6.094}, "sites": [["La", "8g", 0.1835, 0.3316, 0.25], ["In", "4a", 0, 0, 0], ["In", "4c", 0, 0.6718, 0.25]]}}, "notes_on_the_results": {"notes": ["The crystal lies 26 meV per atom above another structure of this formula, one from our own calculations in space group I4/mmm. That structure has a formation energy of −0.660 eV per atom and 30.5 Å³ per atom, and is listed with 8 atoms in its primitive cell. On its own mesh of k-points, that structure's gap is zero in r²SCAN.", "Another structure of this formula, one from the Materials Project in space group Pm-3m, lies 7 meV per atom below the crystal.", "The relaxed crystal is itself among the listed phases, one built by analogy with a form of LaAl.", "No lower state came from starting with parallel spins."]}, "run_times": {"relaxation_and_ground_state": ["The learned potential PET-MAD, first guess at the structure, which DFT may not use (8 atoms): 16 s on 4 vCPUs (AMD EPYC).", "r²SCAN single point, 5 runs (8 atoms): from 10 s (36 k-points, spin-polarised) to 21 s (144 k-points, spin-polarised, light settings) on 4 vCPUs (Intel Xeon), summing to 72 s.", "r²SCAN relaxation (8 atoms, 150 k-points, 5 steps): 10 s on 16 vCPUs (Intel Xeon).", "r²SCAN single point with band energies (8 atoms, 192 k-points, bands at 166 k-points): 10 s on 16 vCPUs (Intel Xeon).", "Together these used 11 vCPU-minutes."]}}